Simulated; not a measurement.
{"formula": "Ni3Pt5", "space_group": "P4/mmm", "property": "surface energy and work function", "of": {"face": "(0 0 1)", "terminations": ["Pt, with Ni at 1.74 Å, Pt at 3.51 Å and Ni at 5.29 Å beneath it as cut", "Pt, with Ni at 1.74 Å, Pt at 3.48 Å, Pt at 5.57 Å, Ni at 7.31 Å, Pt at 9.08 Å and Ni at 10.86 Å beneath it as cut"]}, "method": {"name": "r²SCAN on a slab", "program": "dft", "known_error": "In our r²SCAN tests on four faces of Fe and Ni, work functions were 0.25 to 1.0 eV too low, and Fe's mean surface energy matched measurement; other magnets' are untested."}, "notes": ["The slab was started in the crystal's magnetic order, and no other was tried at the face.", "The surface stress is rough: in our test on one face of a metal, it went from 0.8 to 1.9 N/m with the mesh and the thickness.", "The moments are sizes, for each element's outermost atoms, however deep those lie. Each is within a sphere whose radius is about 0.4 of its atom's shortest bond, so a change in that bond at the face changes the value by that alone.", "The cut breaks 53.6 Pt–Pt (2.84 Å) bonds per nm², for the two new faces together.", "The slab's two sides differ, so its energy and stress are their means, and any pair of numbers is in the order of the terminations.", "The slab is bare and stoichiometric. A learned potential (PET-OMat) chose its cut and starting positions, from which r²SCAN relaxed it, with its middle held. A reconstruction may have been missed, and no other thickness was tried.", "The values leave out spin–orbit coupling.", "The remaining notes are on the crystal's structure and ground state.", "r²SCAN can give a metal moments that are too large, or that the real one lacks, and can choose the wrong order."], "values": {"mean_surface_energy_J_per_m2": 1.79, "work_function_eV": [5.53, 5.5], "mean_tensile_surface_stress_averaged_over_directions_N_per_m": 3.3, "outer_atoms_move_out_from_slab_middle_A": [{"Pt": -0.03}, {"Pt": -0.03}], "moment_within_spheres_of_topmost_atoms_μB": [{"Pt": 0.38, "Ni": 1.08}, {"Pt": 0.37, "Ni": 1.12}], "their_moment_within_spheres_in_the_crystal_μB": [{"Pt": 0.34, "Ni": 1.02}, {"Pt": 0.34, "Ni": 1.07}]}, "structure": {"cell": {"a": 2.731, "c": 14.679}, "sites": [["Ni", "1a", 0, 0, 0], ["Ni", "2h", 0.5, 0.5, 0.3791], ["Pt", "1b", 0, 0, 0.5], ["Pt", "2g", 0, 0, 0.2606], ["Pt", "2h", 0.5, 0.5, 0.1187]], "relaxed_in": "r²SCAN", "starting_structure": "a calculated one from the Alexandria database", "slab": {"atoms": 8, "thickness_A": 14.7, "surface_cell": {"a": 2.73, "b": 2.73, "gamma": 90.0}}}, "ground_state": {"method": "r²SCAN", "program": "dft", "energy_above_hull_meV_per_atom": 1, "magnetic_order": "ferromagnetic"}, "run_times": {"this_property": ["The learned potential PET-OMat, first guess at the structure, which DFT may not use (8 atoms): 8 s on 4 vCPUs (AMD EPYC).", "The learned potential PET-OMat, screening and relaxations of candidate slabs, 3 runs (at most 96 atoms): from 22 s (1 face) to 2.6 min (15 faces) on 16 vCPUs (AMD EPYC), summing to 3.6 min.", "r²SCAN relaxation in a fixed cell, 4 runs (spin-polarised, cell with vacuum): from 17 s (8 atoms, 196 k-points, 4 steps) to 3.1 min (40 atoms, 28 k-points, 5 steps) on 16 vCPUs (AMD EPYC), summing to 8.6 min.", "r²SCAN single point, 6 runs (spin-polarised): from 23 s (8 atoms, 2,000 k-points) to 4.6 min (32 atoms, 80 k-points, cell with vacuum) on 16 vCPUs (AMD EPYC), summing to 11 min.", "r²SCAN single point (8 atoms, 400 k-points, spin-polarised, cell with vacuum): 51 s on 4 vCPUs (AMD EPYC).", "Together these used 6.2 vCPU-hours.", "These runs were for 4 cuts of its faces together."]}}